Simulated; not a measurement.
{"formula": "CdZnS2", "space_group": "P-4m2", "property": "relaxed structure and formation energy", "method": {"name": "r²SCAN", "program": "dft", "known_error": "On compounds other than oxides and halides in our tests, it missed measured formation enthalpies by 0.06 eV per atom and volumes by 1.6% on average. Its competing phases and elements may have used any of our builds. Put on one zero, their energies agreed within 0.13 meV per atom in nine of ten, but about one magnetic run in fifty ended in another state."}, "notes": ["A learned potential took the relaxation's first steps, and DFT finished it. No distortion of lower symmetry was looked for, except any that an order of spins or orbitals brings, so the crystal may be unstable against one.", "The hull is built from a list of measured and predicted phases of these elements, in the same method. Most of those were relaxed by a learned potential and then loosely by DFT, which in a few left the potential's cell as it was.", "The formation energy is relative to hcp Cd, hcp Zn and orthorhombic S₈.", "The relaxed crystal is itself among the listed phases, one from the Materials Project.", "The gap in r²SCAN is typically 20 to 30% too narrow, by our tests."], "structure": {"cell": {"a": 3.955, "c": 5.705}, "sites": [["Cd", "1a", 0, 0, 0], ["Zn", "1c", 0.5, 0.5, 0.5], ["S", "2g", 0, 0.5, 0.276]], "relaxed_in": "r²SCAN", "before_relaxation": {"source": "a calculated one from the Materials Project", "space_group": "P-4m2", "cell": {"a": 3.954, "c": 5.719}, "sites": [["Cd", "1a", 0, 0, 0], ["Zn", "1c", 0.5, 0.5, 0.5], ["S", "2g", 0, 0.5, 0.2764]]}}, "values": {"formation_energy_eV_per_atom": -0.876, "energy_above_hull_meV_per_atom": 20, "cohesive_energy_eV_per_atom": 2.99, "band_gap_eV": 1.93, "gap_is_direct": true, "least_direct_gap_eV": 1.93, "density_g_per_cm3": 4.5, "volume_Å3_per_atom": 22.31, "magnetic_order": "none", "dimensions_of_bonding": 3, "is_polar": false, "nearest_neighbours_Å": {"Zn–S": 2.35, "Cd–S": 2.53}, "neighbours": {"Cd": "4 S at 2.53 Å [CdS₄ tetrahedron, angles 103 to 113°]", "Zn": "4 S at 2.35 Å [ZnS₄ tetrahedron, angles 107 to 114°]", "S": "2 Zn at 2.35 Å and 2 Cd at 2.53 Å"}, "shortest_distances_of_other_pairs_Å": {"Cd–Cd": 3.96, "Zn–Zn": 3.96, "Cd–Zn": 3.99}, "lowest_mixture_of_other_formulas": [{"formula": "CdS", "space_group": "P6_3mc", "share_of_atoms": 0.5, "formation_energy_eV_per_atom": -0.81, "structure_is_from": "the Materials Project"}, {"formula": "ZnS", "space_group": "F-43m", "share_of_atoms": 0.5, "formation_energy_eV_per_atom": -0.982, "structure_is_from": "the Materials Project"}], "energy_above_that_mixture_meV_per_atom": 20}, "notes_on_the_results": {"notes": ["Through its 4 S, Cd shares corners with 4 Cd (Cd–S–Cd 103°) and 8 Zn. Through its 4 S, Zn shares corners with 8 Cd and 4 Zn (Zn–S–Zn 114°).", "Another structure of this formula, one built by analogy in space group I-42d, lies 12 meV per atom below the crystal. That structure has a formation energy of −0.888 eV per atom and 22.2 Å³ per atom, and is listed with 8 atoms in its primitive cell. On its own mesh of k-points, that structure's gap is 2.0 eV in r²SCAN.", "No moments survive from a start with parallel spins.", "The band gap is direct, at Γ."]}, "run_times": {"relaxation_and_ground_state": ["The learned potential PET-MAD, first guess at the structure, which DFT may not use (4 atoms): 13 s on 4 vCPUs (AMD EPYC).", "r²SCAN single point, 2 runs (4 atoms): 7 s (400 k-points) and 10 s (96 k-points, spin-polarised) on 4 vCPUs.", "r²SCAN relaxation (4 atoms, 96 k-points, 4 steps): 11 s on 4 vCPUs (Intel Xeon Platinum 8259CL).", "r²SCAN single point with band energies, 2 runs (4 atoms, 96 k-points): 5 s (bands at 3 k-points) and 8 s (bands at 72 k-points) on 4 vCPUs (Intel Xeon Platinum 8488C).", "Together these used 3.6 vCPU-minutes."]}}